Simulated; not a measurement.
{"formula": "C24H20FeN10O2", "space_group": "P-1", "property": "band gap and magnetic moments under pressure", "method": {"name": "r²SCAN+rVV10, from cells of slightly less and more volume with the shape and atoms relaxed, at 0 K", "program": "dft", "known_error": "In our tests of r²SCAN on nine mostly stiff crystals without moments, the gap's dE/d ln V was on average 1.0 eV from the measured one and its dE/dP 7 meV per GPa, though a soft crystal's error per GPa can be many times that, and those tests say nothing of a magnet's slopes."}, "notes": ["Its molecules, chains or layers are only weakly bound to one another, so the modulus, and any slope per GPa, is rough.", "The remaining notes are on the crystal's structure and ground state.", "Without a U, the gap in r²SCAN+rVV10 of a compound with moments on an open d shell can be several times too narrow.", "r²SCAN+rVV10 can choose the wrong magnetic order, or give one to a crystal that really has none."], "caution": "Some of these results are doubtful; see the notes after them.", "values": {"gap_slope_with_pressure_meV_per_GPa": -44.1, "gap_slope_with_log_volume_eV": 0.54, "least_direct_gap_slope_with_log_volume_eV": 0.54, "log_moment_slope_with_log_volume": -0.05, "hydrostatic_bulk_modulus_GPa": 12.3}, "structure": {"cell": {"a": 7.884, "b": 8.523, "c": 9.549, "alpha": 101.79, "beta": 106.03, "gamma": 100.29}, "sites": [["Fe", "1a", 0, 0, 0], ["C", "2i", 0.0095, 0.5705, 0.5631], ["C", "2i", 0.06, 0.1744, 0.3365], ["C", "2i", 0.0725, 0.2995, 0.4594], ["C", "2i", 0.1102, 0.5824, 0.7127], ["C", "2i", 0.1159, 0.7128, 0.8283], ["C", "2i", 0.2726, 0.5505, 0.2018], ["C", "2i", 0.3274, 0.7727, 0.403], ["C", "2i", 0.3727, 0.1412, 0.792], ["C", "2i", 0.3716, 0.4683, 0.2923], ["C", "2i", 0.4278, 0.6995, 0.5017], ["C", "2i", 0.417, 0.0114, 0.1543], ["C", "2i", 0.4501, 0.5419, 0.4478], ["O", "2i", 0.0218, 0.1966, 0.9057], ["N", "2i", 0.0286, 0.8319, 0.807], ["N", "2i", 0.2488, 0.6998, 0.2551], ["N", "2i", 0.2846, 0.051, 0.0989], ["N", "2i", 0.3058, 0.2536, 0.7993], ["N", "2i", 0.4311, 0.0093, 0.7687], ["H", "2i", 0.0846, 0.7695, 0.1559], ["H", "2i", 0.1255, 0.223, 0.8682], ["H", "2i", 0.1269, 0.0755, 0.352], ["H", "2i", 0.1501, 0.2954, 0.571], ["H", "2i", 0.1828, 0.4907, 0.7415], ["H", "2i", 0.1917, 0.7219, 0.9445], ["H", "2i", 0.2072, 0.4922, 0.0816], ["H", "2i", 0.3073, 0.894, 0.445], ["H", "2i", 0.3812, 0.3469, 0.239], ["H", "2i", 0.4841, 0.7646, 0.62]], "relaxed_in": "r²SCAN+rVV10", "starting_structure": "a measured one from the Crystallography Open Database"}, "ground_state": {"method": "r²SCAN+rVV10", "program": "dft", "energy_above_hull_meV_per_atom": 235, "band_gap_eV": 0.71, "magnetic_order": "antiferromagnetic", "kind_of_order_is_decided_in_this_method": false}, "notes_on_the_results": {"notes": ["With 2% less and more volume (steps of 0.02 in ln V), and the shape and atoms relaxed, in the same magnetic order, the pressure changes by +0.27 and −0.22 GPa, which is a bulk modulus of 12.3 GPa. Each 1% of volume changes a by 0.34%, b by 0.30% and c by 0.26%, and the angles too.", "The r²SCAN+rVV10 gap changes by −11 meV when squeezed and by +11 meV when stretched, so dE/d ln V is 0.54 eV and dE/dP is −44.1 meV per GPa.", "The gap stays direct, so the least direct gap has nearly the same slope.", "The integral of the spin density's size, which is 0.08 μB per atom, changes by +0.11% when squeezed and by −0.07% when stretched, so d ln m/d ln V is −0.05.", "A slope of under 1 eV in the volume is within the method's error, so even its sign is unsure.", "The remaining notes are on the crystal's structure and ground state.", "Its volume ends 7% smaller than in the measured structure from which it began. The calculation leaves out thermal and zero-point expansion.", "With one of its ions in another spin state, the crystal lies about as low, and the real one may be in that state."]}, "run_times": {"this_property": ["r²SCAN+rVV10 relaxation in a fixed cell, 11 runs (114 atoms, 48 k-points, spin-polarised): from 2.7 min (5 steps) to 5.5 min (9 steps) on 16 vCPUs (AMD EPYC), summing to 44 min.", "r²SCAN+rVV10 single point with band energies, 3 runs (114 atoms, 48 k-points, spin-polarised): from 63 s (bands at 36 k-points) to 2.0 min (bands at 35 k-points) on 16 vCPUs (AMD EPYC), summing to 4.7 min.", "Together these used 13 vCPU-hours."]}}